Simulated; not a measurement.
{"material": "amorphous SiO₂/largely crystalline HfO₂ with an oxide layer of Nb, at 3.6×10¹⁴ cations/cm²", "family": "thinner and thicker dipole layers between amorphous silica and largely crystalline hafnia", "design": {"dopant": "Nb", "codopant": null, "share": 50, "cations": 4}, "added_cations_1e14_per_cm2": {"Nb": 3.63}, "method": "Learned potentials made this structure. NEP89 quenched the two films, and PET-MAD relaxed them, and then, with every mass set to 25 u, melted the middle of the stack at 5000 K, held it at 3200 K for 4.5 ps, cooled it to 1400 K in 9 ps and then to 100 K, and relaxed it. r²SCAN at 500 eV (PAW, Γ point, dipole correction) then relaxed it for up to 12 steps, towards 0.12 eV/Å. Atoms tagged 0 stayed where the potentials put them, and those tagged 2 moved as one body. The undoped stacks' and crystalline oxides' values were calculated beforehand in the DFT code, with the same PAW files. A threshold shift is the vacuum step of a blank, which is the same stack with a layer of HfO₂, less this stack's. The blank's layer has as many cations as this one. What HSE06 adds to the blank is taken from a blank with eight. No cell was tested for whether bonds still join the silica to the hafnia.", "check_against_measurements": "At this dose the method failed its check. With La, Al and Y, mean shifts from the blank were 0.165 V off, where predicting no shift gives 0.166, though the three came out in the measured order. From the stack with no layer, which wasn't the check's zero, they were 0.05 V off. The measured values were interpolated or scaled from other doses, and the other elements and quantities are unchecked at this one. No measured shift was compared for Nb.", "limits": "There is no silicon channel, gate metal or fixed charge, and the layer was put at the interface by hand. The potentials have no explicit long-range electrostatics. PET-MAD's energies favour large dipoles more than r²SCAN's do, so it probably exaggerates differences between layers. The slab's free faces can set its gap. The melt's height is fixed by an assumed volume for each oxide, which the added thickness mostly repeats.", "note": "This is one small glass. Its step scatters from glass to glass by 0.6 to 1.2 V, depending on the layer, so only the mean of many is a prediction. A state's shares are as the DFT code divides it among the atoms, and another division would give other shares.", "zero_of_the_shifts": "The blank only adds HfO₂ to HfO₂, which should shift nothing, yet its vacuum step lies 0.21 ± 0.05 V from that of the stack with no layer, for an unknown cause. So the zero of these shifts is unsure by about that much, and those from the blank were mostly more negative than the measured ones.", "threshold_shift_of_all_cells_V": {"mean": -0.245, "standard_error": 0.067, "cells": 128, "mean_from_the_stack_with_no_layer": -0.032}, "r2SCAN": {"vacuum_step_hafnia_less_silica_eV": -1.502, "slab_gap_eV": 2.679, "highest_filled_state_shares": {"O": 0.94, "Si": 0.01, "Hf": 0.05, "Nb": 0.01}, "lowest_empty_state_shares": {"O": 0.33, "Si": 0.0, "Hf": 0.07, "Nb": 0.6}, "threshold_shift_V": -0.17, "largest_force_left_eV_per_angstrom": 0.055, "dopants": {"Nb": {"effective_coordination_number": 4.62, "oxygen_bond_angstrom": 1.909, "share_of_its_oxygens_on_Si": 0.26, "share_of_its_oxygens_on_Hf": 0.79}}, "Si_O_Si_bridges": 44, "oxygens_on_one_Si": 8, "O_O_bonds": 0}, "structure_from_the_learned_potentials": {"cell_angstrom": [10.5, 10.5, 28.0], "elements": "O Si O O O O O O O O O O O Si Si Si O O Si Si O O O O Si Si O Si Si O Si O Si O O O O Si O Si Si O O O Si O O O O O Si O O O O O O O Si O Si O Si O O Si Si Si Si O O O Hf O O Hf Hf O O O O O O O O O O O O Hf O O O Hf O Hf O O O O O O Hf O Hf O O Hf Hf Hf O O Hf O O O Hf Hf O O O O Hf O Hf Hf O Hf O Hf O Hf O O Hf Hf O O O Hf O O O Hf O O Nb O O Nb O O Nb Nb O O O O", "tags": "01100111000100001100110111110001100100111000001010010110000111100011001111121122222111212221111211212221112211212222112211212122112221122211121211111111111111", "positions_angstrom": [[9.02, 7.674, 6.068], [7.98, 8.048, 12.188], [0.942, 6.557, 10.59], [6.569, 7.898, 8.678], [5.704, 0.952, 7.719], [10.16, 4.417, 16.491], [7.086, 6.698, 12.414], [2.604, 1.559, 9.916], [7.184, 9.766, 6.13], [5.627, 4.313, 5.502], [6.888, 3.154, 7.386], [1.917, 1.628, 12.422], [9.786, 10.264, 6.027], [10.114, 6.482, 6.406], [3.222, 9.884, 6.348], [6.782, 3.162, 5.758], [7.067, 9.351, 12.443], [8.009, 0.651, 15.068], [4.653, 4.762, 6.767], [9.652, 3.538, 6.042], [5.542, 6.175, 10.369], [1.655, 9.365, 9.674], [3.261, 10.345, 7.9], [5.857, 2.723, 9.747], [5.561, 6.376, 11.962], [1.887, 7.712, 9.805], [3.128, 7.713, 10.841], [2.176, 0.463, 13.564], [9.175, 4.836, 8.664], [6.327, 1.685, 5.268], [5.993, 0.391, 6.195], [7.088, 10.187, 9.964], [3.771, 8.729, 11.904], [0.166, 2.249, 5.901], [3.303, 5.57, 6.343], [5.176, 2.935, 17.187], [5.41, 5.811, 7.733], [2.508, 6.942, 6.76], [4.812, 9.662, 11.109], [5.718, 2.711, 11.368], [7.736, 8.844, 9.348], [2.224, 7.022, 8.352], [3.272, 8.268, 6.267], [9.987, 6.098, 7.998], [8.67, 9.215, 6.558], [1.891, 0.118, 5.726], [8.456, 8.076, 10.624], [4.352, 3.371, 7.604], [6.176, 1.256, 11.9], [10.084, 5.055, 5.595], [0.534, 0.724, 6.43], [9.868, 4.52, 10.105], [1.067, 7.062, 6.048], [2.859, 9.626, 12.852], [6.702, 3.742, 12.075], [8.748, 9.251, 8.18], [8.274, 3.358, 5.186], [9.363, 3.619, 7.625], [5.638, 2.512, 8.192], [4.12, 2.883, 11.635], [6.283, 10.278, 11.367], [9.09, 7.974, 13.358], [0.585, 5.009, 11.091], [4.597, 10.316, 5.628], [0.81, 0.624, 8.059], [6.348, 6.304, 8.933], [2.593, 2.527, 11.26], [8.978, 7.188, 14.776], [2.168, 0.381, 8.949], [7.698, 5.417, 8.928], [8.648, 5.618, 14.576], [1.8, 3.908, 10.919], [2.27, 4.754, 18.67], [5.305, 0.474, 16.606], [7.144, 0.816, 18.417], [2.038, 0.834, 22.381], [3.636, 1.72, 16.507], [3.642, 7.556, 15.537], [3.787, 7.233, 22.813], [3.787, 10.04, 22.753], [7.286, 10.042, 22.761], [7.288, 1.983, 22.812], [3.787, 4.791, 22.759], [5.53, 8.378, 17.475], [7.337, 3.631, 19.203], [3.799, 3.608, 19.293], [9.027, 4.837, 20.805], [0.255, 3.91, 18.941], [9.036, 7.559, 20.997], [9.036, 0.837, 22.383], [5.536, 10.085, 20.8], [2.375, 3.443, 17.161], [0.278, 2.412, 15.141], [5.4, 10.275, 18.511], [10.385, 7.415, 15.57], [2.037, 6.085, 22.386], [7.58, 8.859, 19.013], [6.06, 2.614, 14.732], [9.026, 10.086, 20.799], [9.186, 1.632, 17.157], [7.285, 4.793, 22.767], [5.536, 4.837, 20.804], [5.538, 0.836, 22.385], [1.906, 8.937, 17.174], [5.532, 4.325, 18.503], [3.678, 8.907, 19.122], [3.787, 1.981, 22.811], [0.288, 3.422, 21.285], [8.735, 4.677, 18.082], [3.517, 7.631, 17.49], [2.035, 4.833, 20.803], [9.219, 6.766, 17.95], [3.789, 8.671, 21.282], [2.038, 2.306, 20.994], [5.537, 7.558, 21.0], [2.034, 10.082, 20.798], [1.927, 10.368, 18.688], [9.071, 0.117, 18.705], [0.285, 10.041, 22.751], [0.288, 7.233, 22.811], [3.166, 1.101, 14.676], [3.694, 0.888, 18.519], [0.288, 8.67, 21.281], [0.197, 4.849, 12.705], [7.287, 3.426, 21.288], [6.758, 4.231, 14.054], [7.289, 7.235, 22.814], [3.788, 3.422, 21.285], [1.6, 6.56, 17.912], [0.516, 2.6, 17.307], [0.289, 1.982, 22.81], [9.036, 6.087, 22.388], [5.54, 2.309, 20.999], [9.631, 9.575, 16.981], [9.865, 0.491, 15.42], [5.538, 6.086, 22.389], [9.037, 2.31, 20.997], [0.286, 4.791, 22.756], [1.682, 0.966, 16.916], [6.978, 1.864, 16.369], [0.222, 8.928, 19.133], [2.037, 7.556, 20.996], [0.324, 1.12, 19.025], [7.287, 8.676, 21.285], [5.48, 5.324, 15.405], [5.005, 5.209, 12.924], [4.009, 6.008, 14.516], [4.632, 7.565, 12.736], [8.651, 3.254, 13.914], [7.293, 7.65, 17.574], [7.625, 3.825, 16.68], [2.58, 5.006, 14.661], [0.266, 7.868, 17.395], [10.1, 4.108, 14.444], [0.737, 10.44, 14.099], [7.789, 7.786, 15.746], [4.043, 5.828, 18.164], [6.86, 5.963, 18.145]]}, "structure_after_r2SCAN": {"cell_angstrom": [10.5, 10.5, 28.0], "elements": "O Si O O O O O O O O O O O Si Si Si O O Si Si O O O O Si Si O Si Si O Si O Si O O O O Si O Si Si O O O Si O O O O O Si O O O O O O O Si O Si O Si O O Si Si Si Si O O O Hf O O Hf Hf O O O O O O O O O O O O Hf O O O Hf O Hf O O O O O O Hf O Hf O O Hf Hf Hf O O Hf O O O Hf Hf O O O O Hf O Hf Hf O Hf O Hf O Hf O O Hf Hf O O O Hf O O O Hf O O Nb O O Nb O O Nb Nb O O O O", "tags": "01100111000100001100110111110001100100111000001010010110000111100011001111121122222111212221111211212221112211212222112211212122112221122211121211111111111111", "positions_angstrom": [[9.02, 7.674, 6.068], [7.993, 8.097, 12.11], [0.952, 6.629, 10.555], [6.569, 7.898, 8.678], [5.704, 0.952, 7.719], [10.248, 4.55, 16.306], [7.101, 6.747, 12.391], [2.653, 1.608, 9.83], [7.184, 9.766, 6.13], [5.627, 4.313, 5.502], [6.888, 3.154, 7.386], [1.892, 1.712, 12.271], [9.786, 10.264, 6.027], [10.114, 6.482, 6.406], [3.222, 9.884, 6.348], [6.782, 3.162, 5.758], [7.077, 9.389, 12.39], [8.05, 0.784, 14.858], [4.653, 4.762, 6.767], [9.652, 3.538, 6.042], [5.538, 6.194, 10.346], [1.67, 9.397, 9.688], [3.261, 10.345, 7.9], [5.878, 2.729, 9.735], [5.575, 6.435, 11.919], [1.912, 7.749, 9.781], [3.187, 7.745, 10.773], [2.195, 0.546, 13.391], [9.175, 4.836, 8.664], [6.327, 1.685, 5.268], [5.993, 0.391, 6.195], [7.112, 10.238, 9.928], [3.811, 8.791, 11.818], [0.166, 2.249, 5.901], [3.303, 5.57, 6.343], [5.263, 3.059, 16.973], [5.41, 5.811, 7.733], [2.508, 6.942, 6.76], [4.844, 9.736, 11.036], [5.744, 2.769, 11.352], [7.714, 8.872, 9.322], [2.224, 7.022, 8.352], [3.272, 8.268, 6.267], [9.987, 6.098, 7.998], [8.67, 9.215, 6.558], [1.891, 0.118, 5.726], [8.452, 8.087, 10.559], [4.352, 3.371, 7.604], [6.206, 1.317, 11.896], [10.084, 5.055, 5.595], [0.534, 0.724, 6.43], [9.892, 4.543, 10.092], [1.067, 7.062, 6.048], [2.863, 9.691, 12.719], [6.722, 3.848, 11.994], [8.748, 9.251, 8.18], [8.274, 3.358, 5.186], [9.363, 3.619, 7.625], [5.638, 2.512, 8.192], [4.141, 2.936, 11.594], [6.31, 10.35, 11.329], [9.193, 8.061, 13.176], [0.646, 5.069, 10.999], [4.597, 10.316, 5.628], [0.81, 0.624, 8.059], [6.348, 6.304, 8.933], [2.632, 2.602, 11.147], [9.101, 7.314, 14.606], [2.168, 0.381, 8.949], [7.698, 5.417, 8.928], [8.76, 5.752, 14.436], [1.872, 3.996, 10.785], [2.365, 4.928, 18.414], [5.38, 0.619, 16.359], [7.211, 0.998, 18.182], [2.132, 1.063, 22.116], [3.715, 1.88, 16.26], [3.692, 7.724, 15.321], [3.881, 7.462, 22.548], [3.881, 10.269, 22.489], [7.38, 10.271, 22.496], [7.383, 2.212, 22.547], [3.881, 5.019, 22.494], [5.626, 8.544, 17.236], [7.418, 3.815, 18.94], [3.907, 3.817, 19.034], [9.121, 5.066, 20.54], [0.346, 4.087, 18.724], [9.13, 7.787, 20.733], [9.13, 1.065, 22.119], [5.63, 10.314, 20.535], [2.452, 3.571, 16.95], [0.363, 2.535, 14.952], [5.475, 10.448, 18.254], [10.521, 7.56, 15.359], [2.132, 6.314, 22.121], [7.674, 9.056, 18.765], [6.086, 2.769, 14.559], [9.12, 10.314, 20.535], [9.244, 1.802, 16.93], [7.379, 5.022, 22.502], [5.63, 5.066, 20.54], [5.632, 1.064, 22.12], [1.997, 9.106, 16.927], [5.626, 4.514, 18.198], [3.767, 9.107, 18.873], [3.881, 2.21, 22.546], [0.382, 3.65, 21.021], [8.829, 4.862, 17.856], [3.61, 7.811, 17.259], [2.129, 5.061, 20.538], [9.319, 6.935, 17.721], [3.883, 8.899, 21.018], [2.132, 2.535, 20.729], [5.631, 7.787, 20.735], [2.129, 10.31, 20.533], [2.02, 10.546, 18.431], [9.143, 0.302, 18.46], [0.379, 10.269, 22.486], [0.382, 7.462, 22.546], [3.216, 1.201, 14.456], [3.775, 1.069, 18.264], [0.382, 8.899, 21.017], [0.313, 4.946, 12.609], [7.381, 3.655, 21.024], [6.838, 4.388, 13.969], [7.383, 7.463, 22.549], [3.882, 3.65, 21.02], [1.701, 6.753, 17.721], [0.601, 2.737, 17.111], [0.383, 2.21, 22.546], [9.13, 6.316, 22.124], [5.634, 2.537, 20.735], [9.695, 9.729, 16.754], [9.904, 0.642, 15.203], [5.632, 6.315, 22.124], [9.131, 2.538, 20.732], [0.38, 5.02, 22.492], [1.758, 1.111, 16.673], [7.054, 2.013, 16.16], [0.31, 9.124, 18.885], [2.131, 7.784, 20.731], [0.408, 1.3, 18.778], [7.381, 8.904, 21.021], [5.573, 5.502, 15.323], [4.991, 5.266, 12.852], [4.058, 6.11, 14.42], [4.678, 7.648, 12.668], [8.703, 3.372, 13.776], [7.386, 7.825, 17.346], [7.681, 4.021, 16.431], [2.641, 5.112, 14.642], [0.369, 8.046, 17.176], [10.166, 4.216, 14.293], [0.756, 10.524, 13.916], [7.899, 7.946, 15.526], [4.122, 5.992, 17.865], [6.966, 6.155, 17.944]]}, "run_times": ["melt and quench of 2 cells with the learned potential PET-MAD, 64 runs (158 atoms): 1,985 to 5,702 s each on 4 vCPUs (AMD EPYC, Intel Xeon).", "r²SCAN relaxation, 128 runs (158 atoms): 85 to 743 s each on 16 vCPUs (AMD EPYC, Intel Xeon).", "HSE06 single point, 4 runs (158 atoms): 402 to 542 s each on 16 vCPUs (AMD EPYC)."]}